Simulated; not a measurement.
{"formula": "RhSbP", "space_group": "P2_1/c", "property": "point defect", "of": {"defect": "Si on P's site"}, "method": {"name": "r²SCAN supercell at one k-point, searched from several starting structures in PBEsol, corrected for its size, and set against HSE06's band edges", "program": "VASP 6.6.1, with our DFT code for the band edges and the permittivity, and pydefect 0.10.1 for the correction", "known_error": "Twenty-four acceptors' levels were 0.26 eV from measured ones on average, and mostly too deep; formation energies were 0.5 eV off for Schottky and Frenkel pairs, nearly all in halides, and a like calculation of neutral oxygen vacancies was 0.8 eV off."}, "notes": ["Charges from +1 to −1 were calculated, in a supercell of 72 atoms whose images lie 11.5 Å apart. There, at one mean-value k-point, away from Γ, VASP relaxed eight defect structures with PBEsol, and then, with r²SCAN, the best at each charge that the defect held. A relaxation stops, often at its first step in the second functional, once it is predicted to gain under 4 meV more in the first or 8 meV in the second, and that gain is counted. One that runs out of steps may have up to 50 meV left. The size correction (after Kumagai and Oba) uses a static permittivity of 30 to 32 by axis.", "This method can miss carriers that trap themselves on low-spin Co in its oxides, so it may miss one on Rh here, and a shallow level may in truth be deep.", "Only the nearest neighbours are listed, so longer bonds may be left out."], "caution": "The crystal's structure or ground state is in some doubt; see the notes after the results.", "structure": {"cell": {"a": 6.239, "b": 6.199, "c": 6.256, "beta": 113.52}, "sites": [["Rh", "4e", 0.2058, 0.0158, 0.2032], ["Sb", "4e", 0.3421, 0.6237, 0.1402], ["P", "4e", 0.1488, 0.1364, 0.8273]], "relaxed_in": "r²SCAN", "starting_structure": "a calculated one from the Alexandria database"}, "values": {"host_band_gap_eV": 0.73, "stable_charges": [0, -1], "transition_levels": [{"charges": "0/-1", "above_valence_band_eV": 0.01, "below_conduction_band_eV": 0.73, "kind": "shallow acceptor"}], "formation_energy_with_fermi_level_at_valence_band_top_eV": {"0": 1.08, "-1": 1.08}, "formation_energy_with_fermi_level_in_mid_gap_eV": 0.72, "growth_for_these_energies": {"favours_the_defect": "most", "chemical_potentials_from_elements_at_0_K_eV": {"Si": -0.63, "P": -0.58}, "in_equilibrium_with": ["solid RhP₂ from the Materials Project", "solid RhSb₃ from the Materials Project", "solid RhSi from the Materials Project"]}}, "ground_state": {"method": "r²SCAN", "program": "our DFT code", "energy_above_hull_meV_per_atom": 0, "magnetic_order": "none"}, "notes_on_the_results": {"notes": ["Aligned by the mean electrostatic potential, HSE06's valence-band top lies 0.20 eV below r²SCAN's, and its conduction-band bottom 0.03 eV below r²SCAN's, whose gap is 0.56 eV with the supercell's settings. These values leave out spin–orbit coupling, which narrows the ground state's gap by 0.04 eV. Unless it is said below, a deep level stays put while those edges move, so its depth changes by that edge's shift.", "The level (0/−1) is shallow: no deeper state of its hole was found by a search that began in PBEsol, and a hydrogen-like model with a calculated band mass of 0.33 free-electron masses binds it by under 0.01 eV.", "At a charge of −1, it has 3 Rh at 2.38 to 2.41 Å and 1 Sb at 2.59 Å, where P had 3 Rh at 2.35 Å and 1 Sb at 2.56 Å.", "The remaining notes are on the crystal's structure and ground state.", "Without spin–orbit coupling, a narrow gap in r²SCAN of a compound of Sb, Te, Hg or Tl can be too wide as well as too narrow."]}, "run_times": {"this_property": ["Our DFT code, r²SCAN single point (12 atoms, 48 k-points): 12 s on 4 vCPUs (AMD EPYC).", "Our DFT code, HSE06 single point with band energies (12 atoms, 72 k-points, bands at 8 k-points): 3.5 min on 16 vCPUs (AMD EPYC).", "Our DFT code, r²SCAN single point with band energies (12 atoms, 96 k-points, bands at 4 k-points): 10 s on 4 vCPUs (AMD EPYC).", "Our DFT code, r²SCAN DFPT Γ-point phonons, permittivity and Born charges with their ground state (12 atoms, 180 k-points, 900-point k-mesh for the density and further k-points of its own for the field's response): 3.4 min on 16 vCPUs (AMD EPYC).", "pydefect, finite-size charge corrections, 7 runs: 2 s each on 4 vCPUs (AMD EPYC), summing to 14 s.", "Its runs, timed or not, include those on the perfect crystal, and any on an element, but not those behind its hull of competing phases."]}}